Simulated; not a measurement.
{"formula": "Fe3Ga", "space_group": "Pm-3m", "property": "Bader charges", "method": {"name": "r²SCAN, with Bader's analysis of the density", "program": "our DFT code", "known_error": "In our tests on over 100 crystals, our DFT code's and VASP's mean charges of an element differed by 0.01 e in the median, and by about 0.3 e at most, in perchlorates, where our DFT code's match a calculation with all the electrons."}, "notes": ["A Bader charge is not an oxidation state: in a salt it's usually smaller, and in an alloy it also counts how the atoms share the space.", "Our own script averages the atoms' charges, and gives any maximum of the density on a bond between two like atoms of a non-metal or metalloid to those atoms.", "Electrons between the atoms, as in an electride, count as an atom's unless the density has a maximum there.", "The remaining notes are on the crystal's structure and ground state.", "r²SCAN can give a metal moments that are too large, or that the real one lacks, and can choose the wrong order."], "caution": "The crystal's structure or ground state is in some doubt; see the notes after the results.", "structure": {"cell": {"a": 3.642}, "sites": [["Fe", "3c", 0, 0.5, 0.5], ["Ga", "1a", 0, 0, 0]], "relaxed_in": "r²SCAN", "starting_structure": "a measured one from the Crystallography Open Database"}, "values": {"mean_charges_e": {"Fe": 0.03, "Ga": -0.1}, "mean_basin_volumes_Å3": {"Fe": 11.8, "Ga": 13.0}}, "ground_state": {"method": "r²SCAN", "program": "our DFT code", "energy_above_hull_meV_per_atom": 0, "magnetic_order": "ferromagnetic"}, "notes_on_the_results": {"notes": ["The remaining notes are on the crystal's structure and ground state.", "Only estimates put some other structures of this formula higher, so one may still be lower. They rest partly on a stored DFT result in our DFT code's r²SCAN, and partly on a structure that a learned potential relaxed, and DFT didn't."]}, "run_times": {"this_property": ["Our DFT code, r²SCAN single point with Bader charges (4 atoms, 4,394 k-points, spin-polarised): 31 s on 4 vCPUs (Intel Xeon)."]}}